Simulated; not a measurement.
{"formula": "Mg2SiO4", "space_group": "Pnma", "property": "the elastic constants, and the bulk, shear and Young's moduli", "method": {"name": "small strains, starting from the crystal as relaxed in vdW-DF2", "program": "VASP 6.6.1", "run_in": "vdW-DF2", "as_run": ["VASP strained the relaxed crystal, in vdW-DF2."], "in_general": "The cell is strained slightly along each independent direction, its atoms are relaxed, and the elastic constants are read from the stresses, in the ground state's own method and magnetic order. The moduli are Hill's means for a dense polycrystal at 0 K. They say how a perfect crystal gives at first, and nothing of when it yields or breaks. Our DFT code, VASP or ABINIT gives the forces and stresses, and our own scripts fit the constants to them. Outside our DFT code they also relax the atoms, and they correct VASP's stress for its cutoff."}, "notes": ["VASP strained the relaxed crystal, in vdW-DF2."], "values": {"bulk_modulus_in_GPa": 116, "shear_modulus_in_GPa": 73, "Young's_modulus_in_GPa": 181}, "structure": {"cell": {"a": 10.389, "b": 6.083, "c": 4.84}, "sites": [["Mg", "4a", 0, 0, 0], ["Mg", "4c", 0.2216, 0.25, 0.4912], ["Si", "4c", 0.4056, 0.25, 0.9272], ["O", "4c", 0.0523, 0.25, 0.7222], ["O", "4c", 0.4083, 0.25, 0.2656], ["O", "8d", 0.1628, 0.5332, 0.2777]], "relaxed_in": "vdW-DF2", "starting_structure": "a measured one from the Crystallography Open Database"}, "notes_on_the_results": {"notes": ["Elastic constants in GPa (atoms relaxed under strains of about 1%, x along a and y in the plane of a and b): C₁₁ = 183, C₁₂ = 64.0, C₁₃ = 55.7, C₂₂ = 220, C₂₃ = 58.2, C₃₃ = 298, C₄₄ = 72.4, C₅₅ = 71.5, C₆₆ = 55.0.", "A polycrystal, by Hill's mean: bulk modulus 116 GPa, shear modulus 72.8 GPa, Young's modulus 181 GPa, Poisson's ratio 0.24."]}, "run_times": {"this_calculation": ["The learned potential PET-OMat, finite-difference Hessian to precondition DFT's relaxation, 7 runs (28 atoms): 12 to 14 s each on 4 vCPUs (AMD EPYC), summing to 90 s.", "VASP, vdW-DF2 relaxation in a fixed cell for the elastic constants, 7 runs (28 atoms, 72 k-points): from 4.0 min (2 steps) to 9.0 min (3 steps) on 32 vCPUs, summing to 44 min.", "Together these used 23 vCPU-hours."]}}